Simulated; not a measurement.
{"formula": "SnGe3Se4", "space_group": "Pm", "property": "large polarons", "method": {"name": "r²SCAN+rVV10, by Fröhlich's model and Feynman's solution of it, from the band masses, the Born charges and the vibrations at Γ, with the response to a field in r²SCAN", "program": "dft", "known_error": "In our tests on six simple semiconductors and halides, the electrons' coupling lay within 20% of the value that follows from measurements in five (listed by Devreese, arXiv:cond-mat/0004497) and was half of it in CuCl (whose measured phonon we took from memory), and holes, edges of d or f bands and compounds of Pb, Bi or Po weren't tested."}, "notes": ["Spin–orbit coupling is left out. Where an edge is made of the levels of Sn or Se, other than s levels, it can change that carrier's mass severalfold, and the other values change with the mass.", "Masses are in electron masses, at the polar phonons' energy from each band edge, and α is the Fröhlich coupling. The model leaves out short-range forces, which can trap a carrier whatever its α.", "Here k is in the reciprocal vectors of the cell that is given."], "caution": "Some of these results are doubtful; see the notes after them.", "values": {"electron_frohlich_coupling": null, "electron_polaron_binding_meV": null, "electron_polaron_mass_m_e": null, "hole_frohlich_coupling": 0.504, "hole_polaron_binding_meV": 12, "hole_polaron_mass_m_e": 0.47, "mean_longitudinal_polar_phonon_meV": 23}, "structure": {"cell": {"a": 4.566, "b": 3.876, "c": 11.079, "beta": 90.21}, "sites": [["Sn", "1a", 0, 0, 0], ["Ge", "1a", 0.2715, 0, 0.5082], ["Ge", "1b", 0.5188, 0.5, 0.265], ["Ge", "1b", 0.7759, 0.5, 0.757], ["Se", "1a", 0.4085, 0, 0.7345], ["Se", "1a", 0.8878, 0, 0.2455], ["Se", "1b", 0.4122, 0.5, 0.0387], ["Se", "1b", 0.9045, 0.5, 0.5341]], "relaxed_in": "r²SCAN+rVV10", "starting_structure": "a calculated one from the Open Quantum Materials Database"}, "ground_state": {"method": "r²SCAN+rVV10", "program": "dft", "energy_above_hull_meV_per_atom": 30, "magnetic_order": "none"}, "notes_on_the_results": {"notes": ["ε∞ is 13.53 and ε₀ is 22.7, and 1/ε∞ − 1/ε₀, as a mean over directions, is 0.0297. The longitudinal polar modes that screen most lie between 18 and 28 meV.", "Electrons, at a point near k = (0, 0.38, 0): the conductivity mass is 0.52, and α uses ⟨√m⟩² = 0.56. Summed over the polar modes, α is 0.55, and with a mean phonon of 23 meV the length √(ħ/2mω) is 17.1 Å. The polaron is bound by 12.8 meV, and its mass is 0.57. With the band's anisotropy, the coupling is taken to add to the polaron's mass as α = 0.60 would in a round band. By direction and band, the masses run from about 0.29 to 0.91 or more, so one mass stands for them only roughly. None of these numbers for the electrons counts as a value, since in r²SCAN+rVV10 another valley at Γ, or a flat stretch of the band, lies within 0.05 eV of their edge, and the model leaves that out.", "Holes, at a point near k = (0.4, 0, −0.33): the conductivity mass is 0.42, and α uses ⟨√m⟩² = 0.48. Summed over the polar modes, α is 0.50, and with a mean phonon of 23 meV the length √(ħ/2mω) is 18.6 Å. The polaron is bound by 11.7 meV, and its mass is 0.47. With the band's anisotropy, the coupling is taken to add to the polaron's mass as α = 0.58 would in a round band. By direction and band, the masses run from about 0.27 to 1.5 or more, so one mass stands for them only roughly. Another valley at Γ, 0.10 eV further from the gap, is left out.", "With so narrow a calculated gap, ε∞ and a light band's mass can be far off, and the polarons' values with them.", "The remaining notes are on the crystal's structure and ground state.", "At its size, the gap in r²SCAN+rVV10 is typically 20 to 40% too narrow, by our tests, and can be under half the real one."]}, "run_times": {"this_property": ["r²SCAN+rVV10 finite-difference Γ-point phonons with their ground state (8 atoms, 120 k-points): 96 s on 16 vCPUs (AMD EPYC).", "r²SCAN DFPT permittivity and Born charges with their ground state (8 atoms, 120 k-points, 360-point k-mesh for the density and further k-points of its own for the field's response): 2.2 min on 16 vCPUs (AMD EPYC).", "r²SCAN+rVV10 single point with band energies, 2 runs (8 atoms, 50 k-points, bands at 197 k-points): 13 s each on 16 vCPUs.", "r²SCAN+rVV10 single point with band energies, 5 runs (8 atoms, 50 k-points): from 5 s (bands at 1 k-point) to 9 s (bands at 22 k-points) on 4 vCPUs (AMD EPYC), summing to 36 s.", "Together these used 70 vCPU-minutes."]}}